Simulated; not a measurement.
{"formula": "Hg5SeS4", "space_group": "P3m1", "property": "quasiparticle band gap", "method": {"name": "G₀W₀ from HSE06, without phonons or spin–orbit coupling", "program": "dft", "known_error": "In our tests on six crystals whose gaps in r²SCAN are too narrow to start from, G₀W₀ from HSE06 without spin–orbit coupling was 0.1 to 0.5 eV wider than the measured gap."}, "caution": "Some of these results are doubtful; see the notes after them.", "structure": {"cell": {"a": 4.202, "c": 34.362}, "sites": [["Hg", "1a", 0, 0, 0], ["Hg", "1a", 0, 0, 0.1965], ["Hg", "1a", 0, 0, 0.3931], ["Hg", "1a", 0, 0, 0.5981], ["Hg", "1a", 0, 0, 0.8033], ["Hg", "1b", "1/3", "2/3", 0.0983], ["Hg", "1b", "1/3", "2/3", 0.2948], ["Hg", "1b", "1/3", "2/3", 0.491], ["Hg", "1b", "1/3", "2/3", 0.696], ["Hg", "1b", "1/3", "2/3", 0.9017], ["Se", "1a", 0, 0, 0.5206], ["Se", "1a", 0, 0, 0.7257], ["S", "1a", 0, 0, 0.1219], ["S", "1a", 0, 0, 0.3185], ["S", "1a", 0, 0, 0.9253], ["S", "1b", "1/3", "2/3", 0.0236], ["S", "1b", "1/3", "2/3", 0.2202], ["S", "1b", "1/3", "2/3", 0.4169], ["S", "1b", "1/3", "2/3", 0.622], ["S", "1b", "1/3", "2/3", 0.827]], "relaxed_in": "r²SCAN+rVV10", "starting_structure": "a calculated one from the Alexandria database"}, "values": {"band_gap_eV": null}, "ground_state": {"method": "r²SCAN+rVV10", "program": "dft", "energy_above_hull_meV_per_atom": 45, "band_gap_eV": 0.0, "band_gap_with_spin_orbit_eV": 0.0, "magnetic_order": "none"}, "notes_on_the_results": {"notes": ["Those differ slightly, which adds to the error of any difference between the runs, and can by itself fail a check.", "G₀W₀ gives no result, since HSE06 leaves this crystal with no gap, or one under 0.1 eV, and so would screen it as a metal. It counts as no value, but on 16 k-points and with nothing extrapolated, the gap was 0.08 eV at the start and −0.01 in G₀W₀.", "The remaining notes are on the crystal's structure and ground state.", "The ground state's bands, in r²SCAN+rVV10, touch or overlap only slightly, and that functional can close a real gap."]}, "run_times": {"this_property": ["G₀W₀@HSE06 quasiparticle energies with their ground state (20 atoms, 9 k-points, 1,333 bands, 100 eV screening cutoff): 99 s on 16 vCPUs (AMD EPYC).", "G₀W₀@HSE06 quasiparticle energies with their ground state (20 atoms, 16 k-points, 1,333 bands, 100 eV screening cutoff): 8.5 min on 60 vCPUs (AMD EPYC).", "Together these used 8.9 vCPU-hours."]}}